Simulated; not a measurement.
{"material": "V₃Pd on N-terminated diamond(110)", "family": "contacts to diamond", "design": {"semiconductor": "diamond", "face": "(110)", "contact": "V3Pd", "termination": "N"}, "name": "V₃Pd on N-terminated diamond(110)", "semiconductor": "diamond", "semiconductor_face": "(110)", "contact": "V3Pd", "contact_structure": "relaxed from COD 1523039", "contact_space_group": "Pm-3n", "spin": "none, so any magnetic order is left out", "terminating_element": "N", "segregated_element": null, "method": "Periodic cells of alternating semiconductor and contact, each with two interfaces and its own orientation of the contact, which takes the strain. The learned potential PET-MAD chose each cell's endings and arrangement. Our DFT code then relaxed all but the semiconductor's middle in r²SCAN (PAW, 480 eV). A barrier joins r²SCAN's Fermi level to the bulk's HSE06 band edges through the electrostatic potential in that middle, with spin–orbit coupling in the valence edge. It and the interface energy are means of the cell's two interfaces. The interface energy is against the bulk semiconductor and the strained contact, whose strain energy is the learned potential's, at the chemical potentials given, which are in the middle of any range that is left free, and against the pure element for any added atoms. That with no reservoir has each cell at the potentials that favour it least, of those that the two crystals allow. A relaxation has settled once its forces are under 0.12 eV/Å and the next step promises under 0.03 eV, or once they are under 0.35 eV/Å and two steps have gained under 0.03 eV.", "check_against_measurements": {"summary": "This method failed its comparison with measurements on such contacts. Against published hole barriers of 38 contacts on bare or terminated diamond, it was 0.62 eV off (root mean square), and 0.31 eV too high on average. The difference between two contacts or terminations was 0.66 eV off, which ties with the 0.67 eV of predicting none. Compounds and interface energies are unchecked. That comparison came before terminated faces were made to keep their order, and a rerun of most of those cases was no better. The calculated gap is 5.30 eV, against a measured 5.47 (as quoted by Baumann and Nemanich, Journal of Applied Physics 83, 2072, 1998). So these values are this method's, and aren't known to be a real contact's.", "properties": {}}, "notes": ["every interface is clean and at 0 K; the search lets the outer 3 to 4 Å of each crystal mix, which for a reactive metal can take up most or all of the contact, as that may be only 11 Å thick", "the search is short and can miss the lowest arrangement, and the barriers have no image lowering or band bending", "the k-mesh is shifted to leave out the zone's centre, so states at a band's very edge aren't sampled; a negative barrier means that the Fermi level lies in the band, and its size is rough", "VASP supplied the band edges' small steps from the k-mesh to the true extrema, and the spin–orbit shift", "each face has one terminating atom for each of its outer atoms, and the search favoured arrangements that keep that layer on it under the contact"], "electron_barrier_eV": 2.57, "hole_barrier_eV": 2.73, "hse06_band_gap_eV": 5.3, "interface_energy_J_per_m2": 4.5, "interface_energy_with_no_reservoir_J_per_m2": 4.55, "values_are": "means over the cells", "cells_without_a_result": 0, "barrier_standard_error_eV": 0.12, "barrier_standard_error_is": "from the 0.17 eV by which such a contact's cells usually scatter", "chemical_potentials_against_the_elements_eV": {"C": 0.0, "V": -0.09, "Pd": -0.28}, "cells": [{"contact_face": "(210)", "contact_strains_percent": [5.3, -0.1], "area_angstrom2": 53.8, "formula": "C168N24Pd11V36", "electron_barrier_eV": 2.57, "hole_barrier_eV": 2.72, "interface_energy_J_per_m2": 4.54, "rough_electron_barriers_at_the_semiconductors_upper_and_lower_faces_from_the_field_in_its_middle_eV": [2.68, 2.47], "k_mesh": [6, 4, 1], "largest_force_eV_per_angstrom": 0.293, "relaxation_settled": true, "thickest_mixed_layer_angstrom": 0.0, "contact_atoms": 47, "contact_atoms_over_3.6_angstrom_from_the_semiconductors": 33, "structure_from_the_learned_potential": {"lattice_angstrom": [[5.035, 0.0, 0.0], [0.0, 10.682, 0.0], [-1.684, -0.125, 32.537]], "species": ["V", "V", "V", "V", "V", "Pd", "V", "Pd", "Pd", "V", "V", "V", "V", "V", "V", "N", "N", "N", "N", "N", "N", "N", "N", "N", "N", "N", "N", "C", "C", "C", "C", "C", "C", "C", "C", "C", "C", "C", "C", "C", "C", "C", "C", "C", "C", "C", "C", "C", "C", "C", "C", "C", "C", "C", "C", "C", "C", "C", "C", "C", "C", "C", "C", "C", "C", "C", "C", "C", "C", "C", "C", "C", "C", "C", "C", "C", "C", "C", "C", "C", "C", "C", "C", "C", "C", "C", "C", "C", "C", "C", "C", "C", "C", "C", "C", "C", "C", "C", "C", "C", "C", "C", "C", "C", "C", "C", "C", "C", "C", "C", "C", "C", "C", "C", "C", "C", "C", "C", "C", "C", "C", "C", "C", "C", "C", "C", "C", "C", "C", "C", "C", "C", "C", "C", "C", "C", "C", "C", "C", "C", "C", "C", "C", "C", "C", "C", "C", "C", "C", "C", "C", "C", "C", "C", "C", "C", "C", "C", "C", "C", "C", "C", "C", "C", "C", "C", "C", "C", "C", "C", "C", "C", "C", "C", "C", "C", "C", "C", "C", "C", "C", "C", "C", "C", "C", "C", "C", "C", "C", "C", "C", "C", "C", "C", "C", "N", "N", "N", "N", "N", "N", "N", "N", "N", "N", "N", "N", "V", "V", "V", "V", "V", "V", "Pd", "Pd", "V", "Pd", "V", "V", "V", "V", "V", "Pd", "V", "V", "V", "V", "Pd", "V", "V", "Pd", "V", "V", "V", "V", "Pd", "V", "V", "Pd"], "cartesian_positions_angstrom": [[3.159, 7.301, -14.839], [0.601, 3.733, -14.397], [1.921, 1.03, -14.445], [4.428, 1.046, -14.407], [0.66, 9.045, -14.357], [0.631, 6.378, -14.326], [3.138, 5.361, -13.833], [3.189, 9.501, -13.491], [0.75, 2.151, -12.489], [3.303, 3.405, -12.265], [0.808, 10.126, -12.103], [1.818, 7.448, -12.111], [4.483, 7.596, -12.101], [0.483, 4.927, -12.06], [3.15, 0.816, -12.061], [0.905, 8.632, -10.963], [0.361, 6.455, -10.956], [4.147, 4.537, -10.737], [4.75, 3.345, -10.74], [2.123, 10.551, -10.708], [1.602, 1.113, -10.706], [3.478, 8.128, -10.601], [2.813, 6.955, -10.602], [4.694, 10.614, -10.576], [2.308, 3.448, -10.564], [1.599, 4.496, -10.542], [4.056, 1.051, -10.492], [1.077, 8.954, -9.516], [0.176, 6.144, -9.515], [3.946, 5.278, -9.453], [2.34, 9.823, -9.443], [0.022, 2.673, -9.429], [1.304, 1.791, -9.428], [2.688, 6.182, -9.413], [3.596, 8.915, -9.421], [4.844, 9.809, -9.388], [1.431, 5.29, -9.364], [2.536, 2.678, -9.365], [3.822, 1.8, -9.334], [1.231, 7.991, -8.266], [0.022, 7.12, -8.26], [3.745, 8.008, -8.193], [2.547, 7.108, -8.189], [2.454, 0.018, -8.183], [3.863, 4.427, -8.181], [0.074, 3.559, -8.17], [1.215, 0.884, -8.18], [4.96, 0.005, -8.154], [1.347, 4.439, -8.126], [2.582, 3.553, -8.131], [3.736, 0.905, -8.122], [1.241, 8.887, -6.958], [0.016, 6.229, -6.95], [2.491, 9.782, -6.937], [3.766, 8.895, -6.928], [3.805, 5.34, -6.933], [2.534, 6.234, -6.917], [5.016, 9.786, -6.915], [0.019, 2.663, -6.903], [1.246, 1.77, -6.913], [1.287, 5.341, -6.904], [2.533, 2.656, -6.886], [3.781, 1.774, -6.879], [1.258, 7.999, -5.681], [5.038, 7.119, -5.68], [3.775, 8.006, -5.673], [2.525, 7.118, -5.664], [2.514, -0.009, -5.663], [1.254, 0.874, -5.664], [5.033, 10.668, -5.654], [3.789, 4.453, -5.663], [3.782, 0.882, -5.643], [5.046, 3.562, -5.656], [1.269, 4.453, -5.648], [2.525, 3.564, -5.646], [1.258, 8.904, -4.413], [2.518, 9.784, -4.407], [2.521, 6.235, -4.405], [3.779, 8.901, -4.412], [0.002, 6.237, -4.408], [5.036, 2.669, -4.397], [5.036, 9.788, -4.405], [3.782, 5.35, -4.408], [3.776, 1.781, -4.395], [1.256, 1.777, -4.415], [2.517, 2.666, -4.4], [1.262, 5.352, -4.407], [0.0, 7.121, -3.147], [3.777, 4.451, -3.147], [0.0, 0.0, -3.147], [3.777, 8.011, -3.147], [0.0, 3.561, -3.147], [3.777, 0.89, -3.147], [2.518, 7.121, -3.147], [1.259, 4.451, -3.147], [2.518, 0.0, -3.147], [1.259, 8.011, -3.147], [2.518, 3.561, -3.147], [1.259, 0.89, -3.147], [1.259, 8.902, -1.888], [0.0, 6.231, -1.888], [1.259, 1.78, -1.888], [0.0, 9.792, -1.888], [1.259, 5.341, -1.888], [0.0, 2.67, -1.888], [3.777, 8.902, -1.888], [2.518, 6.231, -1.888], [3.777, 1.78, -1.888], [2.518, 9.792, -1.888], [3.777, 5.341, -1.888], [2.518, 2.67, -1.888], [2.518, 0.0, -0.629], [1.259, 8.011, -0.629], [2.518, 3.561, -0.629], [1.259, 0.89, -0.629], [2.518, 7.121, -0.629], [1.259, 4.451, -0.629], [0.0, 0.0, -0.629], [3.777, 8.011, -0.629], [0.0, 3.561, -0.629], [3.777, 0.89, -0.629], [0.0, 7.121, -0.629], [3.777, 4.451, -0.629], [3.777, 1.78, 0.629], [2.518, 9.792, 0.629], [3.777, 5.341, 0.629], [2.518, 2.67, 0.629], [3.777, 8.902, 0.629], [2.518, 6.231, 0.629], [1.259, 1.78, 0.629], [0.0, 9.792, 0.629], [1.259, 5.341, 0.629], [0.0, 2.67, 0.629], [1.259, 8.902, 0.629], [0.0, 6.231, 0.629], [0.0, 3.561, 1.888], [3.777, 0.89, 1.888], [0.0, 7.121, 1.888], [3.777, 4.451, 1.888], [0.0, 0.0, 1.888], [3.777, 8.011, 1.888], [2.518, 3.561, 1.888], [1.259, 0.89, 1.888], [2.518, 7.121, 1.888], [1.259, 4.451, 1.888], [2.518, 0.0, 1.888], [1.259, 8.011, 1.888], [1.259, 5.341, 3.147], [0.0, 2.67, 3.147], [1.259, 8.902, 3.147], [0.0, 6.231, 3.147], [1.259, 1.78, 3.147], [0.0, 9.792, 3.147], [3.777, 5.341, 3.147], [2.518, 2.67, 3.147], [3.777, 8.902, 3.147], [2.518, 6.231, 3.147], [3.777, 1.78, 3.147], [2.518, 9.792, 3.147], [2.503, 3.571, 4.354], [3.765, 4.443, 4.355], [5.025, 3.573, 4.37], [1.248, 4.444, 4.374], [2.513, 7.152, 4.413], [0.003, 7.145, 4.421], [1.254, 0.866, 4.409], [3.776, 0.874, 4.405], [5.04, 10.668, 4.442], [2.529, 10.667, 4.439], [1.264, 8.032, 4.455], [3.79, 8.026, 4.448], [2.482, 2.674, 5.567], [3.734, 5.345, 5.571], [2.506, 6.214, 5.606], [4.998, 2.677, 5.611], [3.765, 1.8, 5.612], [1.248, 1.798, 5.619], [1.237, 5.326, 5.618], [5.035, 6.191, 5.626], [0.036, 9.804, 5.797], [2.564, 9.789, 5.782], [3.826, 8.907, 5.798], [1.299, 8.917, 5.812], [3.65, 4.464, 6.759], [2.422, 3.544, 6.781], [4.912, 3.614, 6.82], [1.153, 4.414, 6.84], [1.306, 0.984, 6.886], [2.58, 7.015, 6.873], [3.818, 1.027, 6.899], [0.059, 6.979, 6.909], [2.572, 0.098, 6.998], [3.857, 7.876, 7.034], [0.049, 0.156, 7.043], [1.327, 7.861, 7.05], [2.488, 2.672, 7.961], [3.45, 5.162, 8.001], [3.771, 2.023, 8.048], [2.724, 6.198, 8.064], [1.504, 1.739, 8.096], [1.01, 5.066, 8.134], [4.688, 3.066, 8.142], [0.237, 6.128, 8.174], [2.571, 10.344, 8.367], [0.085, 10.448, 8.418], [3.898, 8.208, 8.473], [1.376, 8.104, 8.482], [1.169, 3.109, 9.489], [3.851, 9.77, 9.528], [4.399, 4.648, 9.586], [1.384, 0.423, 9.669], [2.65, 7.343, 9.725], [0.19, 7.408, 9.736], [3.901, 1.802, 10.164], [1.602, 5.228, 10.953], [1.446, 9.368, 11.4], [3.951, 8.346, 11.879], [4.057, 5.678, 11.826], [0.217, 3.003, 11.925], [2.722, 3.032, 11.946], [3.978, 0.266, 11.995], [1.442, 7.408, 12.379], [1.458, 0.881, 12.872], [1.462, 5.124, 13.492], [3.974, 1.388, 13.966], [2.72, 9.422, 13.997], [0.2, 9.419, 13.992], [3.994, 4.098, 14.01], [3.993, 6.756, 13.969], [1.479, 3.044, 14.56], [1.469, 7.276, 15.028], [1.472, 0.89, 15.521], [3.992, 7.818, 16.079], [2.729, 5.165, 16.095], [0.204, 5.169, 16.104], [3.985, 10.499, 16.058], [3.981, 2.528, 16.136], [1.476, 9.427, 16.543], [1.458, 3.054, 17.224]]}, "structure_relaxed_in_r2scan": {"lattice_angstrom": [[5.035, 0.0, 0.0], [0.0, 10.682, 0.0], [-1.699, -0.055, 32.541]], "species": ["V", "V", "V", "V", "V", "Pd", "V", "Pd", "Pd", "V", "V", "V", "V", "V", "V", "N", "N", "N", "N", "N", "N", "N", "N", "N", "N", "N", "N", "C", "C", "C", "C", "C", "C", "C", "C", "C", "C", "C", "C", "C", "C", "C", "C", "C", "C", "C", "C", "C", "C", "C", "C", "C", "C", "C", "C", "C", "C", "C", "C", "C", "C", "C", "C", "C", "C", "C", "C", "C", "C", "C", "C", "C", "C", "C", "C", "C", "C", "C", "C", "C", "C", "C", "C", "C", "C", "C", "C", "C", "C", "C", "C", "C", "C", "C", "C", "C", "C", "C", "C", "C", "C", "C", "C", "C", "C", "C", "C", "C", "C", "C", "C", "C", "C", "C", "C", "C", "C", "C", "C", "C", "C", "C", "C", "C", "C", "C", "C", "C", "C", "C", "C", "C", "C", "C", "C", "C", "C", "C", "C", "C", "C", "C", "C", "C", "C", "C", "C", "C", "C", "C", "C", "C", "C", "C", "C", "C", "C", "C", "C", "C", "C", "C", "C", "C", "C", "C", "C", "C", "C", "C", "C", "C", "C", "C", "C", "C", "C", "C", "C", "C", "C", "C", "C", "C", "C", "C", "C", "C", "C", "C", "C", "C", "C", "C", "C", "N", "N", "N", "N", "N", "N", "N", "N", "N", "N", "N", "N", "V", "V", "V", "V", "V", "V", "Pd", "Pd", "V", "Pd", "V", "V", "V", "V", "V", "Pd", "V", "V", "V", "V", "Pd", "V", "V", "Pd", "V", "V", "V", "V", "Pd", "V", "V", "Pd"], "cartesian_positions_angstrom": [[3.172, 7.37, -14.797], [0.623, 3.711, -14.435], [1.936, 1.034, -14.519], [4.459, 0.997, -14.493], [0.688, 9.074, -14.356], [0.656, 6.393, -14.276], [3.152, 5.345, -13.81], [3.195, 9.556, -13.458], [0.678, 2.132, -12.586], [3.211, 3.392, -12.271], [0.777, 10.153, -12.062], [1.84, 7.475, -12.102], [4.551, 7.686, -12.129], [0.482, 4.912, -12.022], [3.101, 0.989, -12.079], [0.904, 8.651, -10.964], [0.326, 6.45, -10.986], [4.1, 4.574, -10.76], [4.685, 3.342, -10.776], [2.152, 10.552, -10.72], [1.616, 1.128, -10.721], [3.515, 8.108, -10.596], [2.755, 6.988, -10.579], [4.702, 10.588, -10.55], [2.262, 3.433, -10.575], [1.589, 4.532, -10.546], [4.071, 1.038, -10.519], [1.083, 8.964, -9.518], [0.157, 6.154, -9.526], [3.924, 5.295, -9.465], [2.348, 9.829, -9.452], [-0.009, 2.689, -9.459], [1.289, 1.787, -9.448], [2.663, 6.209, -9.399], [3.605, 8.913, -9.412], [4.849, 9.804, -9.37], [1.425, 5.314, -9.364], [2.51, 2.678, -9.371], [3.805, 1.796, -9.352], [1.224, 7.998, -8.264], [0.013, 7.12, -8.262], [3.744, 8.012, -8.185], [2.537, 7.118, -8.177], [2.446, 0.023, -8.188], [3.842, 4.434, -8.19], [0.051, 3.572, -8.187], [1.205, 0.892, -8.186], [4.96, 0.005, -8.146], [1.326, 4.448, -8.137], [2.562, 3.558, -8.142], [3.732, 0.901, -8.134], [1.243, 8.904, -6.963], [0.012, 6.235, -6.951], [2.492, 9.796, -6.936], [3.757, 8.901, -6.926], [3.797, 5.349, -6.942], [2.526, 6.24, -6.917], [5.01, 9.79, -6.913], [0.007, 2.675, -6.919], [1.247, 1.788, -6.922], [1.278, 5.347, -6.909], [2.526, 2.675, -6.894], [3.768, 1.786, -6.897], [1.253, 8.016, -5.689], [5.036, 7.128, -5.681], [3.773, 8.016, -5.669], [2.518, 7.129, -5.664], [2.507, 0.003, -5.665], [1.251, 0.893, -5.666], [5.029, 10.68, -5.656], [3.788, 4.461, -5.67], [3.773, 0.893, -5.653], [5.042, 3.569, -5.662], [1.263, 4.461, -5.653], [2.522, 3.573, -5.652], [1.255, 8.901, -4.412], [2.513, 9.79, -4.41], [2.519, 6.237, -4.407], [3.775, 8.901, -4.406], [-0.0, 6.234, -4.412], [5.034, 2.669, -4.407], [5.033, 9.791, -4.405], [3.778, 5.345, -4.408], [3.772, 1.781, -4.397], [1.258, 1.781, -4.405], [2.517, 2.675, -4.403], [1.26, 5.347, -4.4], [0.0, 7.121, -3.147], [3.777, 4.451, -3.147], [0.0, 0.0, -3.147], [3.777, 8.011, -3.147], [0.0, 3.561, -3.147], [3.777, 0.89, -3.147], [2.518, 7.121, -3.147], [1.259, 4.451, -3.147], [2.518, 0.0, -3.147], [1.259, 8.011, -3.147], [2.518, 3.561, -3.147], [1.259, 0.89, -3.147], [1.259, 8.902, -1.888], [0.0, 6.231, -1.888], [1.259, 1.78, -1.888], [0.0, 9.792, -1.888], [1.259, 5.341, -1.888], [0.0, 2.67, -1.888], [3.777, 8.902, -1.888], [2.518, 6.231, -1.888], [3.777, 1.78, -1.888], [2.518, 9.792, -1.888], [3.777, 5.341, -1.888], [2.518, 2.67, -1.888], [2.518, 0.0, -0.629], [1.259, 8.011, -0.629], [2.518, 3.561, -0.629], [1.259, 0.89, -0.629], [2.518, 7.121, -0.629], [1.259, 4.451, -0.629], [0.0, 0.0, -0.629], [3.777, 8.011, -0.629], [0.0, 3.561, -0.629], [3.777, 0.89, -0.629], [0.0, 7.121, -0.629], [3.777, 4.451, -0.629], [3.777, 1.78, 0.629], [2.518, 9.792, 0.629], [3.777, 5.341, 0.629], [2.518, 2.67, 0.629], [3.777, 8.902, 0.629], [2.518, 6.231, 0.629], [1.259, 1.78, 0.629], [0.0, 9.792, 0.629], [1.259, 5.341, 0.629], [0.0, 2.67, 0.629], [1.259, 8.902, 0.629], [0.0, 6.231, 0.629], [0.0, 3.561, 1.888], [3.777, 0.89, 1.888], [0.0, 7.121, 1.888], [3.777, 4.451, 1.888], [0.0, 0.0, 1.888], [3.777, 8.011, 1.888], [2.518, 3.561, 1.888], [1.259, 0.89, 1.888], [2.518, 7.121, 1.888], [1.259, 4.451, 1.888], [2.518, 0.0, 1.888], [1.259, 8.011, 1.888], [1.259, 5.341, 3.147], [0.0, 2.67, 3.147], [1.259, 8.902, 3.147], [0.0, 6.231, 3.147], [1.259, 1.78, 3.147], [0.0, 9.792, 3.147], [3.777, 5.341, 3.147], [2.518, 2.67, 3.147], [3.777, 8.902, 3.147], [2.518, 6.231, 3.147], [3.777, 1.78, 3.147], [2.518, 9.792, 3.147], [2.508, 3.566, 4.357], [3.768, 4.446, 4.354], [5.028, 3.572, 4.37], [1.254, 4.445, 4.376], [2.519, 7.141, 4.408], [0.009, 7.131, 4.422], [1.256, 0.871, 4.407], [3.78, 0.87, 4.402], [5.046, 10.661, 4.446], [2.53, 10.66, 4.438], [1.269, 8.028, 4.447], [3.796, 8.023, 4.449], [2.484, 2.67, 5.567], [3.741, 5.341, 5.571], [2.52, 6.22, 5.609], [4.998, 2.68, 5.607], [3.768, 1.799, 5.6], [1.246, 1.803, 5.615], [1.243, 5.327, 5.625], [5.039, 6.191, 5.639], [0.043, 9.799, 5.8], [2.573, 9.781, 5.785], [3.841, 8.899, 5.799], [1.304, 8.905, 5.809], [3.644, 4.461, 6.757], [2.42, 3.538, 6.776], [4.9, 3.609, 6.816], [1.142, 4.401, 6.856], [1.314, 0.99, 6.883], [2.603, 7.032, 6.873], [3.822, 1.032, 6.887], [0.081, 6.97, 6.931], [2.577, 0.104, 6.992], [3.876, 7.879, 7.044], [0.056, 0.167, 7.04], [1.343, 7.864, 7.052], [2.5, 2.674, 7.964], [3.448, 5.167, 7.988], [3.769, 2.023, 8.036], [2.728, 6.218, 8.05], [1.51, 1.744, 8.103], [1.012, 5.002, 8.185], [4.675, 3.064, 8.136], [0.261, 6.116, 8.219], [2.598, 10.344, 8.355], [0.094, 10.468, 8.414], [3.935, 8.221, 8.474], [1.41, 8.126, 8.496], [1.169, 3.175, 9.436], [3.882, 9.78, 9.522], [4.353, 4.697, 9.558], [1.428, 0.404, 9.655], [2.673, 7.327, 9.689], [0.227, 7.384, 9.73], [3.896, 1.805, 10.201], [1.619, 5.263, 10.962], [1.413, 9.373, 11.444], [3.928, 8.309, 11.834], [4.093, 5.702, 11.826], [0.255, 3.072, 11.945], [2.73, 3.096, 11.965], [4.022, 0.279, 11.991], [1.413, 7.361, 12.427], [1.505, 0.953, 12.871], [1.446, 5.189, 13.506], [4.014, 1.456, 13.946], [2.736, 9.434, 13.942], [0.221, 9.443, 13.925], [3.994, 4.156, 14.032], [4.004, 6.806, 14.048], [1.475, 3.111, 14.536], [1.49, 7.332, 15.064], [1.49, 0.906, 15.517], [4.019, 7.859, 16.076], [2.757, 5.252, 16.138], [0.229, 5.229, 16.146], [4.007, 10.52, 15.998], [3.977, 2.541, 16.092], [1.491, 9.495, 16.533], [1.482, 3.111, 17.19]]}}, {"contact_face": "(110)", "contact_strains_percent": [5.3, 5.3], "area_angstrom2": 35.9, "formula": "C120N16Pd8V27", "electron_barrier_eV": 2.57, "hole_barrier_eV": 2.73, "interface_energy_J_per_m2": 4.46, "k_mesh": [6, 4, 1], "largest_force_eV_per_angstrom": 0.271, "relaxation_settled": true, "thickest_mixed_layer_angstrom": 0.0, "contact_atoms": 35, "contact_atoms_over_3.6_angstrom_from_the_semiconductors": 26, "structure_from_the_learned_potential": {"lattice_angstrom": [[5.035, 0.0, 0.0], [0.0, 7.121, 0.0], [1.244, 2.54, 35.21]], "species": ["V", "V", "Pd", "Pd", "V", "V", "V", "V", "V", "N", "N", "N", "N", "N", "N", "N", "N", "C", "C", "C", "C", "C", "C", "C", "C", "C", "C", "C", "C", "C", "C", "C", "C", "C", "C", "C", "C", "C", "C", "C", "C", "C", "C", "C", "C", "C", "C", "C", "C", "C", "C", "C", "C", "C", "C", "C", "C", "C", "C", "C", "C", "C", "C", "C", "C", "C", "C", "C", "C", "C", "C", "C", "C", "C", "C", "C", "C", "C", "C", "C", "C", "C", "C", "C", "C", "C", "C", "C", "C", "C", "C", "C", "C", "C", "C", "C", "C", "C", "C", "C", "C", "C", "C", "C", "C", "C", "C", "C", "C", "C", "C", "C", "C", "C", "C", "C", "C", "C", "C", "C", "C", "C", "C", "C", "C", "C", "C", "C", "C", "C", "C", "C", "C", "C", "C", "C", "C", "N", "N", "N", "N", "N", "N", "N", "N", "V", "V", "V", "V", "Pd", "Pd", "V", "V", "V", "V", "V", "V", "Pd", "Pd", "V", "V", "V", "V", "V", "V", "Pd", "Pd", "V", "V", "V", "V"], "cartesian_positions_angstrom": [[4.532, 5.13, -14.395], [1.923, 6.992, -14.273], [4.421, 0.539, -13.82], [1.994, 4.228, -13.551], [4.405, 3.965, -12.189], [2.899, 1.944, -12.164], [0.524, 1.845, -12.131], [3.276, 6.178, -12.105], [0.828, 6.069, -12.099], [4.188, 1.12, -10.749], [4.627, 6.906, -10.728], [2.908, 3.376, -10.711], [1.679, 1.115, -10.703], [0.864, 4.623, -10.706], [2.095, 6.902, -10.693], [3.34, 4.674, -10.692], [0.438, 3.326, -10.683], [4.837, 6.23, -9.418], [3.969, 1.779, -9.43], [2.717, 2.675, -9.414], [1.458, 1.783, -9.406], [0.186, 2.668, -9.402], [2.314, 6.219, -9.404], [3.587, 5.338, -9.406], [1.054, 5.328, -9.41], [5.01, 0.005, -8.181], [3.803, 0.882, -8.189], [2.494, -0.011, -8.173], [1.299, 0.877, -8.179], [0.028, 3.567, -8.173], [1.237, 4.44, -8.178], [2.554, 3.565, -8.181], [3.754, 4.448, -8.176], [1.26, 5.335, -6.919], [3.782, 5.34, -6.918], [5.03, 2.668, -6.923], [5.041, 6.229, -6.919], [2.515, 2.664, -6.928], [1.254, 1.776, -6.925], [3.774, 1.773, -6.922], [2.518, 6.223, -6.909], [1.26, 4.442, -5.66], [3.774, 4.449, -5.659], [5.031, 3.554, -5.662], [2.521, 3.55, -5.667], [1.258, 0.886, -5.666], [5.033, -0.004, -5.659], [3.772, 0.884, -5.662], [2.515, -0.007, -5.654], [5.04, 6.224, -4.401], [2.513, 2.67, -4.403], [5.034, 2.666, -4.402], [1.262, 5.339, -4.404], [2.518, 6.224, -4.4], [3.772, 1.784, -4.409], [1.258, 1.78, -4.408], [3.779, 5.344, -4.405], [0.0, 0.0, -3.147], [3.777, 4.451, -3.147], [0.0, 3.561, -3.147], [3.777, 0.89, -3.147], [2.518, 0.0, -3.147], [1.259, 4.451, -3.147], [2.518, 3.561, -3.147], [1.259, 0.89, -3.147], [1.259, 1.78, -1.888], [0.0, 6.231, -1.888], [1.259, 5.341, -1.888], [0.0, 2.67, -1.888], [3.777, 1.78, -1.888], [2.518, 6.231, -1.888], [3.777, 5.341, -1.888], [2.518, 2.67, -1.888], [2.518, 3.561, -0.629], [1.259, 0.89, -0.629], [2.518, 0.0, -0.629], [1.259, 4.451, -0.629], [0.0, 3.561, -0.629], [3.777, 0.89, -0.629], [0.0, 0.0, -0.629], [3.777, 4.451, -0.629], [3.777, 5.341, 0.629], [2.518, 2.67, 0.629], [3.777, 1.78, 0.629], [2.518, 6.231, 0.629], [1.259, 5.341, 0.629], [0.0, 2.67, 0.629], [1.259, 1.78, 0.629], [0.0, 6.231, 0.629], [0.0, 0.0, 1.888], [3.777, 4.451, 1.888], [0.0, 3.561, 1.888], [3.777, 0.89, 1.888], [2.518, 0.0, 1.888], [1.259, 4.451, 1.888], [2.518, 3.561, 1.888], [1.259, 0.89, 1.888], [1.259, 1.78, 3.147], [0.0, 6.231, 3.147], [1.259, 5.341, 3.147], [0.0, 2.67, 3.147], [3.777, 1.78, 3.147], [2.518, 6.231, 3.147], [3.777, 5.341, 3.147], [2.518, 2.67, 3.147], [3.78, 0.884, 4.399], [1.261, 0.887, 4.403], [3.77, 4.448, 4.417], [2.508, 3.564, 4.409], [5.033, 3.565, 4.41], [2.52, -0.001, 4.407], [0.002, 7.121, 4.407], [1.253, 4.454, 4.409], [3.78, 1.777, 5.65], [1.252, 1.774, 5.655], [5.036, 2.674, 5.663], [2.515, 2.668, 5.661], [2.514, 6.23, 5.667], [3.772, 5.348, 5.675], [1.254, 5.347, 5.676], [5.029, 6.231, 5.676], [3.742, 0.879, 6.897], [1.216, 0.88, 6.901], [2.525, 7.122, 6.914], [2.488, 3.576, 6.922], [5.006, 3.575, 6.923], [0.017, 7.114, 6.94], [3.803, 4.452, 6.936], [1.278, 4.454, 6.942], [3.593, 1.791, 8.096], [1.081, 1.789, 8.091], [2.322, 2.677, 8.127], [4.865, 2.678, 8.133], [2.671, 6.234, 8.167], [3.962, 5.332, 8.207], [1.439, 5.337, 8.218], [0.163, 6.238, 8.239], [3.419, 1.066, 9.339], [0.946, 1.097, 9.348], [2.934, 6.919, 9.433], [2.14, 3.294, 9.449], [4.635, 3.297, 9.456], [0.404, 7.008, 9.495], [1.793, 4.63, 9.508], [4.157, 4.588, 9.522], [4.647, 1.543, 10.722], [2.162, 1.635, 10.728], [0.661, 4.035, 10.941], [3.109, 5.662, 10.95], [0.735, 6.657, 11.878], [3.306, 3.255, 12.22], [3.262, 0.447, 12.793], [0.784, 2.352, 12.884], [2.008, 5.026, 13.53], [4.53, 5.053, 13.54], [0.759, 0.457, 14.35], [3.273, 2.281, 14.476], [3.266, 6.732, 15.256], [0.75, 3.216, 15.245], [3.271, 4.082, 15.993], [0.754, 5.852, 15.969], [2.015, 1.413, 16.82], [4.532, 1.402, 16.815], [0.761, 4.114, 17.695], [3.268, 5.882, 17.715], [3.284, 3.223, 18.454], [0.758, 6.723, 18.419], [3.266, 0.525, 19.251], [0.773, 2.255, 19.091], [2.042, 5.02, 20.156], [4.547, 5.026, 20.14]]}, "structure_relaxed_in_r2scan": {"lattice_angstrom": [[5.035, 0.0, 0.0], [0.0, 7.121, 0.0], [1.221, 2.64, 35.253]], "species": ["V", "V", "Pd", "Pd", "V", "V", "V", "V", "V", "N", "N", "N", "N", "N", "N", "N", "N", "C", "C", "C", "C", "C", "C", "C", "C", "C", "C", "C", "C", "C", "C", "C", "C", "C", "C", "C", "C", "C", "C", "C", "C", "C", "C", "C", "C", "C", "C", "C", "C", "C", "C", "C", "C", "C", "C", "C", "C", "C", "C", "C", "C", "C", "C", "C", "C", "C", "C", "C", "C", "C", "C", "C", "C", "C", "C", "C", "C", "C", "C", "C", "C", "C", "C", "C", "C", "C", "C", "C", "C", "C", "C", "C", "C", "C", "C", "C", "C", "C", "C", "C", "C", "C", "C", "C", "C", "C", "C", "C", "C", "C", "C", "C", "C", "C", "C", "C", "C", "C", "C", "C", "C", "C", "C", "C", "C", "C", "C", "C", "C", "C", "C", "C", "C", "C", "C", "C", "C", "N", "N", "N", "N", "N", "N", "N", "N", "V", "V", "V", "V", "Pd", "Pd", "V", "V", "V", "V", "V", "V", "Pd", "Pd", "V", "V", "V", "V", "V", "V", "Pd", "Pd", "V", "V", "V", "V"], "cartesian_positions_angstrom": [[4.56, 5.123, -14.424], [1.886, 7.009, -14.293], [4.389, 0.515, -13.85], [2.019, 4.25, -13.585], [4.44, 4.0, -12.271], [2.923, 1.962, -12.201], [0.544, 1.849, -12.172], [3.285, 6.195, -12.11], [0.837, 6.084, -12.121], [4.202, 1.116, -10.745], [4.617, 6.903, -10.717], [2.88, 3.383, -10.712], [1.698, 1.127, -10.712], [0.889, 4.628, -10.698], [2.088, 6.907, -10.692], [3.368, 4.662, -10.702], [0.422, 3.343, -10.701], [4.844, 6.226, -9.422], [3.965, 1.781, -9.435], [2.709, 2.689, -9.425], [1.453, 1.792, -9.42], [0.176, 2.676, -9.419], [2.32, 6.223, -9.41], [3.595, 5.333, -9.411], [1.063, 5.322, -9.411], [5.012, -0.002, -8.188], [3.807, 0.88, -8.193], [2.488, -0.002, -8.181], [1.289, 0.889, -8.188], [0.025, 3.561, -8.176], [1.232, 4.442, -8.174], [2.55, 3.564, -8.178], [3.754, 4.447, -8.174], [1.262, 5.344, -6.922], [3.779, 5.34, -6.919], [5.035, 2.666, -6.924], [5.036, 6.23, -6.924], [2.519, 2.668, -6.924], [1.259, 1.782, -6.928], [3.776, 1.779, -6.932], [2.522, 6.23, -6.92], [1.26, 4.452, -5.666], [3.781, 4.45, -5.661], [5.038, 3.558, -5.665], [2.52, 3.563, -5.666], [1.258, 0.892, -5.67], [5.039, -0.002, -5.666], [3.779, 0.886, -5.674], [2.517, 0.002, -5.666], [5.037, 6.23, -4.406], [2.52, 2.67, -4.408], [5.035, 2.667, -4.406], [1.261, 5.34, -4.407], [2.519, 6.232, -4.408], [3.777, 1.775, -4.412], [1.261, 1.779, -4.408], [3.777, 5.341, -4.405], [0.0, 0.0, -3.147], [3.777, 4.451, -3.147], [0.0, 3.561, -3.147], [3.777, 0.89, -3.147], [2.518, 0.0, -3.147], [1.259, 4.451, -3.147], [2.518, 3.561, -3.147], [1.259, 0.89, -3.147], [1.259, 1.78, -1.888], [0.0, 6.231, -1.888], [1.259, 5.341, -1.888], [0.0, 2.67, -1.888], [3.777, 1.78, -1.888], [2.518, 6.231, -1.888], [3.777, 5.341, -1.888], [2.518, 2.67, -1.888], [2.518, 3.561, -0.629], [1.259, 0.89, -0.629], [2.518, 0.0, -0.629], [1.259, 4.451, -0.629], [0.0, 3.561, -0.629], [3.777, 0.89, -0.629], [0.0, 0.0, -0.629], [3.777, 4.451, -0.629], [3.777, 5.341, 0.629], [2.518, 2.67, 0.629], [3.777, 1.78, 0.629], [2.518, 6.231, 0.629], [1.259, 5.341, 0.629], [0.0, 2.67, 0.629], [1.259, 1.78, 0.629], [0.0, 6.231, 0.629], [0.0, 0.0, 1.888], [3.777, 4.451, 1.888], [0.0, 3.561, 1.888], [3.777, 0.89, 1.888], [2.518, 0.0, 1.888], [1.259, 4.451, 1.888], [2.518, 3.561, 1.888], [1.259, 0.89, 1.888], [1.259, 1.78, 3.147], [0.0, 6.231, 3.147], [1.259, 5.341, 3.147], [0.0, 2.67, 3.147], [3.777, 1.78, 3.147], [2.518, 6.231, 3.147], [3.777, 5.341, 3.147], [2.518, 2.67, 3.147], [3.778, 0.89, 4.405], [1.259, 0.895, 4.406], [3.78, 4.454, 4.413], [2.52, 3.566, 4.403], [5.037, 3.563, 4.404], [2.516, 0.003, 4.403], [0.003, 7.122, 4.407], [1.26, 4.455, 4.414], [3.777, 1.786, 5.653], [1.264, 1.785, 5.656], [5.039, 2.672, 5.661], [2.522, 2.682, 5.661], [2.513, 6.233, 5.665], [3.776, 5.35, 5.673], [1.253, 5.35, 5.679], [5.032, 6.237, 5.679], [3.748, 0.887, 6.902], [1.232, 0.881, 6.901], [2.543, 7.116, 6.921], [2.489, 3.584, 6.921], [5.009, 3.57, 6.924], [0.022, 7.122, 6.942], [3.809, 4.455, 6.932], [1.274, 4.46, 6.944], [3.591, 1.784, 8.109], [1.086, 1.791, 8.101], [2.334, 2.682, 8.128], [4.865, 2.672, 8.149], [2.69, 6.219, 8.171], [3.969, 5.321, 8.204], [1.441, 5.336, 8.221], [0.169, 6.239, 8.232], [3.375, 1.064, 9.359], [0.938, 1.105, 9.359], [2.945, 6.897, 9.426], [2.154, 3.31, 9.432], [4.644, 3.306, 9.472], [0.429, 6.982, 9.497], [1.739, 4.625, 9.512], [4.145, 4.601, 9.504], [4.606, 1.486, 10.763], [2.121, 1.754, 10.758], [0.605, 4.114, 11.0], [3.129, 5.695, 10.944], [0.802, 6.662, 11.887], [3.268, 3.336, 12.256], [3.277, 0.538, 12.774], [0.689, 2.403, 12.873], [2.027, 5.094, 13.621], [4.543, 5.154, 13.606], [0.755, 0.535, 14.402], [3.291, 2.326, 14.539], [3.265, 6.82, 15.281], [0.757, 3.27, 15.27], [3.264, 4.179, 16.01], [0.752, 5.926, 16.005], [1.998, 1.497, 16.848], [4.509, 1.495, 16.854], [0.773, 4.202, 17.719], [3.244, 5.934, 17.725], [3.297, 3.31, 18.469], [0.728, 6.797, 18.445], [3.246, 0.626, 19.256], [0.808, 2.316, 19.103], [2.021, 5.123, 20.192], [4.522, 5.104, 20.152]]}}], "notes_on_the_results": {"notes": ["the search could add or remove atoms at the chemical potentials given, as if from a reservoir, and the interface energy includes what that gained; had the two crystals been their only source, with pure elements left over, the same cells would give 4.55 J/m², or less if those elements reacted in turn"]}, "run_times": ["structure search with the learned potential PET-MAD, 2 runs (171 to 239 atoms): 1,245 to 1,841 s each on 16 vCPUs (AMD EPYC).", "r²SCAN relaxation in our DFT code, 2 runs (171 to 239 atoms): 484 to 1,089 s each on 16 vCPUs (Intel Xeon).", "r²SCAN single point in our DFT code, 2 runs (171 to 239 atoms): 1,105 to 2,875 s each on 16 vCPUs (Intel Xeon)."]}